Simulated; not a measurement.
{"material": "amorphous SiO₂/largely crystalline HfO₂ with an oxide layer of 75% Ca and 25% Mg", "family": "dipole layers between amorphous silica and largely crystalline hafnia", "design": {"dopant": "Ca", "codopant": "Mg", "share": 25}, "added_cations_1e14_per_cm2": {"Ca": 5.44, "Mg": 1.81}, "method": "Learned potentials made this structure. NEP89 quenched the two films, and PET-MAD relaxed them, and then, with every mass set to 25 u, melted the middle of the stack at 5000 K, held it at 3200 K for 4.5 ps, cooled it to 1400 K in 9 ps and then to 100 K, and relaxed it. r²SCAN at 500 eV (PAW, Γ point, dipole correction) then relaxed it for up to 12 steps, towards 0.12 eV/Å. Atoms tagged 0 stayed where the potentials put them, and those tagged 2 moved as one body. The undoped stacks' and crystalline oxides' values were calculated beforehand in the DFT code, with the same PAW files. A threshold shift is the vacuum step of a blank, which is the same stack with a layer of HfO₂, less this stack's.", "check_against_measurements": "This method missed its check: for six elements, differences between mean shifts were 0.32 V off, where 0.25 was allowed and predicting no change gives 0.44. That supports a large change's direction, and not its size. The other quantities are unchecked. No measured shift was compared for Ca.", "limits": "There is no silicon channel, gate metal or fixed charge, and the layer was put at the interface by hand. The potentials have no explicit long-range electrostatics. PET-MAD's energies favour large dipoles more than r²SCAN's do, so it probably exaggerates differences between layers. The slab's free faces can set its gap. The melt's height is fixed by an assumed volume for each oxide, which the added thickness mostly repeats.", "note": "This is one small glass. Its step scatters from glass to glass by 0.6 to 1.2 V, depending on the layer, so only the mean of many is a prediction. A state's shares are as the DFT code divides it among the atoms, and another division would give other shares.", "zero_of_the_shifts": "The blank only adds HfO₂ to HfO₂, which should shift nothing, yet its vacuum step lies 0.26 ± 0.05 V from that of the stack with no layer, for an unknown cause. So the zero of these shifts is unsure by about that much, and those from the blank were mostly more negative than the measured ones.", "threshold_shift_of_all_cells_V": {"mean": -0.756, "standard_error": 0.079, "cells": 127, "mean_from_the_stack_with_no_layer": -0.495}, "r2SCAN": {"vacuum_step_hafnia_less_silica_eV": -0.782, "slab_gap_eV": 3.916, "highest_filled_state_shares": {"O": 0.95, "Si": 0.03, "Hf": 0.0, "Mg": 0.01, "Ca": 0.01}, "lowest_empty_state_shares": {"O": 0.42, "Si": 0.0, "Hf": 0.58, "Mg": 0.0, "Ca": 0.0}, "threshold_shift_V": -0.641, "largest_force_left_eV_per_angstrom": 0.072, "dopants": {"Ca": {"effective_coordination_number": 4.64, "oxygen_bond_angstrom": 2.34, "share_of_its_oxygens_on_Si": 0.59, "share_of_its_oxygens_on_Hf": 0.56}, "Mg": {"effective_coordination_number": 4.18, "oxygen_bond_angstrom": 2.033, "share_of_its_oxygens_on_Si": 0.86, "share_of_its_oxygens_on_Hf": 0.29}}, "Si_O_Si_bridges": 38, "oxygens_on_one_Si": 20, "O_O_bonds": 0}, "structure_from_the_learned_potentials": {"cell_angstrom": [10.5, 10.5, 29.0], "elements": "O O Si O O O O O O Si Si O Si Si Si O O O Si O O O Si O O O Si Si O O Si O O O Si O Si O O Si O O O O O Si O Si O Si Si O O Si Si Si O O O O O Si O O O O Si Si O O O O Hf Hf O Hf O O Hf O Hf O O Hf Hf O Hf O Hf O O O O O O Hf O O O O O Hf O Hf O O Hf Hf O O Hf O O O O O O O O O Hf O O O O Hf O O Hf Hf Hf O O Hf O Hf Hf O O O O O Hf O O Mg O Ca Ca O O Ca Ca O O Ca O O Mg Ca", "tags": "1000010001111101010001000001111010010001110111011001110010010001001010101112121211112221212222111111221111212121222121221211221211112222222211221111111111111111", "positions_angstrom": [[5.212, 4.335, 10.444], [2.27, 1.735, 8.681], [4.449, 5.534, 6.484], [8.019, 7.15, 5.491], [8.524, 3.012, 6.715], [8.701, 6.847, 12.839], [5.318, 6.712, 5.743], [0.569, 9.319, 8.931], [6.514, 10.289, 7.981], [10.052, 3.547, 10.433], [10.407, 9.843, 14.342], [5.892, 8.833, 10.076], [0.326, 1.354, 16.598], [4.83, 6.828, 13.939], [6.81, 8.898, 8.799], [1.033, 2.672, 15.964], [5.598, 1.404, 6.118], [8.343, 9.061, 9.423], [6.651, 0.181, 6.383], [6.735, 7.722, 7.689], [9.37, 0.597, 8.135], [6.287, 9.594, 15.394], [8.494, 4.187, 7.828], [1.124, 5.967, 8.606], [9.398, 8.479, 7.182], [2.342, 7.92, 7.46], [1.857, 1.486, 7.093], [1.383, 5.748, 10.177], [4.165, 1.417, 10.596], [0.273, 6.667, 10.954], [7.347, 10.301, 14.406], [7.057, 4.287, 8.528], [6.85, 5.061, 12.314], [2.818, 5.676, 6.39], [5.484, 4.293, 8.873], [1.345, 2.611, 12.849], [4.62, 2.615, 6.616], [8.17, 0.663, 5.946], [8.886, 5.684, 7.412], [5.006, 3.843, 14.141], [8.846, 9.684, 14.714], [7.19, 2.604, 10.976], [1.88, 10.378, 6.861], [0.508, 5.691, 13.389], [7.185, 1.397, 14.746], [9.903, 6.034, 12.192], [4.791, 5.529, 8.079], [0.689, 1.353, 12.002], [4.329, 5.261, 13.687], [1.972, 9.331, 8.095], [1.638, 6.504, 7.14], [7.039, 9.9, 12.856], [6.344, 6.881, 14.583], [6.339, 3.76, 11.618], [9.27, 1.555, 6.811], [6.573, 7.714, 6.069], [2.859, 5.957, 10.697], [0.367, 1.914, 6.534], [4.869, 4.063, 5.884], [1.777, 0.592, 11.066], [4.868, 2.918, 8.218], [9.285, 6.987, 6.53], [3.149, 9.836, 9.087], [5.201, 3.065, 12.685], [9.59, 3.572, 8.856], [6.321, 9.27, 5.596], [2.9, 0.814, 9.89], [9.541, 9.507, 8.438], [10.107, 2.032, 10.988], [3.066, 2.214, 6.296], [1.118, 4.124, 10.4], [0.346, 6.641, 6.138], [4.745, 1.658, 18.882], [8.152, 1.349, 18.767], [1.235, 7.143, 16.834], [3.043, 0.666, 21.972], [5.242, 7.419, 18.665], [8.293, 9.758, 21.493], [4.698, 5.366, 19.07], [6.542, 7.352, 23.506], [1.698, 6.93, 14.982], [7.981, 4.587, 17.206], [4.032, 3.459, 19.186], [4.384, 8.977, 19.403], [10.042, 5.913, 21.983], [3.039, 4.539, 23.457], [8.296, 3.249, 23.079], [4.362, 5.129, 17.139], [4.794, 8.5, 23.077], [8.134, 7.103, 18.561], [1.294, 7.03, 21.691], [4.791, 1.784, 21.686], [4.793, 7.032, 21.688], [3.041, 9.79, 23.44], [3.609, 1.87, 17.26], [8.71, 8.655, 19.55], [1.036, 1.057, 18.014], [4.0, 2.964, 15.011], [0.608, 0.127, 15.59], [0.108, 8.39, 19.178], [10.041, 7.352, 23.506], [3.043, 5.913, 21.983], [2.531, 8.531, 18.924], [8.356, 5.046, 19.064], [5.016, 7.608, 12.534], [9.907, 0.407, 19.902], [6.542, 5.916, 21.98], [1.265, 10.087, 19.35], [10.047, 2.099, 23.5], [1.618, 4.656, 18.061], [8.293, 8.503, 23.078], [6.583, 2.078, 17.556], [8.298, 4.508, 21.5], [1.297, 1.783, 21.681], [1.288, 9.755, 21.493], [9.231, 1.666, 16.836], [6.545, 9.795, 23.449], [3.008, 6.111, 19.875], [4.798, 9.756, 21.494], [10.048, 4.542, 23.457], [1.339, 6.597, 18.739], [3.043, 2.096, 23.506], [6.509, 0.995, 19.914], [0.02, 0.301, 13.01], [4.788, 4.506, 21.5], [4.792, 3.249, 23.081], [9.061, 3.091, 19.234], [6.543, 4.542, 23.451], [2.983, 3.754, 16.793], [7.765, 3.0, 15.991], [0.572, 3.809, 14.327], [6.552, 5.376, 19.872], [8.291, 7.032, 21.689], [10.045, 0.664, 21.973], [6.543, 2.102, 23.502], [1.293, 8.499, 23.078], [6.543, 0.666, 21.974], [3.045, 7.35, 23.509], [10.042, 9.793, 23.448], [8.294, 1.783, 21.686], [6.408, 4.058, 14.909], [3.123, 0.51, 19.871], [1.296, 3.248, 23.079], [1.293, 4.504, 21.498], [8.031, 9.846, 18.23], [6.992, 7.916, 12.742], [4.939, 10.175, 18.032], [6.621, 7.97, 16.866], [4.041, 7.818, 10.626], [9.421, 4.57, 11.539], [1.962, 4.9, 15.264], [6.277, 0.62, 11.101], [3.243, 3.685, 11.51], [9.128, 3.926, 14.67], [10.2, 5.75, 19.779], [4.997, 0.861, 15.851], [3.584, 7.464, 14.785], [0.679, 8.456, 14.153], [7.654, 5.399, 14.006], [0.806, 3.273, 19.577]]}, "structure_after_r2SCAN": {"cell_angstrom": [10.5, 10.5, 29.0], "elements": "O O Si O O O O O O Si Si O Si Si Si O O O Si O O O Si O O O Si Si O O Si O O O Si O Si O O Si O O O O O Si O Si O Si Si O O Si Si Si O O O O O Si O O O O Si Si O O O O Hf Hf O Hf O O Hf O Hf O O Hf Hf O Hf O Hf O O O O O O Hf O O O O O Hf O Hf O O Hf Hf O O Hf O O O O O O O O O Hf O O O O Hf O O Hf Hf Hf O O Hf O Hf Hf O O O O O Hf O O Mg O Ca Ca O O Ca Ca O O Ca O O Mg Ca", "tags": "1000010001111101010001000001111010010001110111011001110010010001001010101112121211112221212222111111221111212121222121221211221211112222222211221111111111111111", "positions_angstrom": [[5.211, 4.32, 10.444], [2.27, 1.735, 8.681], [4.449, 5.534, 6.484], [8.019, 7.15, 5.491], [8.524, 3.012, 6.715], [8.692, 6.713, 12.868], [5.318, 6.712, 5.743], [0.569, 9.319, 8.931], [6.514, 10.289, 7.981], [10.045, 3.464, 10.423], [10.405, 9.65, 14.253], [5.864, 8.816, 10.053], [0.266, 1.13, 16.528], [4.81, 6.645, 13.92], [6.81, 8.898, 8.799], [0.971, 2.438, 15.877], [5.598, 1.404, 6.118], [8.341, 9.058, 9.42], [6.651, 0.181, 6.383], [6.735, 7.722, 7.689], [9.37, 0.597, 8.135], [6.285, 9.417, 15.269], [8.494, 4.187, 7.828], [1.124, 5.967, 8.606], [9.398, 8.479, 7.182], [2.342, 7.92, 7.46], [1.857, 1.486, 7.093], [1.364, 5.679, 10.171], [4.134, 1.415, 10.602], [0.239, 6.566, 10.959], [7.354, 10.126, 14.296], [7.057, 4.287, 8.528], [6.868, 4.95, 12.313], [2.818, 5.676, 6.39], [5.484, 4.293, 8.873], [1.33, 2.495, 12.804], [4.62, 2.615, 6.616], [8.17, 0.663, 5.946], [8.886, 5.684, 7.412], [4.982, 3.665, 14.094], [8.839, 9.48, 14.601], [7.185, 2.543, 10.891], [1.88, 10.378, 6.861], [0.5, 5.544, 13.374], [7.19, 1.22, 14.61], [9.888, 5.916, 12.198], [4.791, 5.529, 8.079], [0.666, 1.245, 11.965], [4.309, 5.083, 13.623], [1.972, 9.331, 8.095], [1.638, 6.504, 7.14], [7.038, 9.733, 12.75], [6.305, 6.687, 14.589], [6.341, 3.678, 11.58], [9.27, 1.555, 6.811], [6.573, 7.714, 6.069], [2.837, 5.881, 10.705], [0.367, 1.914, 6.534], [4.869, 4.063, 5.884], [1.761, 0.507, 11.029], [4.868, 2.918, 8.218], [9.285, 6.987, 6.53], [3.149, 9.836, 9.087], [5.224, 2.928, 12.624], [9.59, 3.572, 8.856], [6.321, 9.27, 5.596], [2.887, 0.796, 9.882], [9.541, 9.507, 8.438], [10.094, 1.935, 10.946], [3.066, 2.214, 6.296], [1.109, 4.051, 10.377], [0.346, 6.641, 6.138], [4.62, 1.386, 18.748], [8.021, 1.078, 18.653], [1.096, 6.907, 16.721], [2.907, 0.371, 21.853], [5.133, 7.176, 18.588], [8.157, 9.463, 21.374], [4.585, 5.142, 18.948], [6.406, 7.058, 23.388], [1.661, 6.73, 14.902], [7.928, 4.376, 17.105], [3.883, 3.209, 18.962], [4.25, 8.73, 19.282], [9.906, 5.619, 21.864], [2.903, 4.245, 23.338], [8.16, 2.954, 22.961], [4.296, 4.914, 17.02], [4.658, 8.206, 22.958], [8.002, 6.852, 18.5], [1.158, 6.735, 21.572], [4.655, 1.49, 21.568], [4.657, 6.737, 21.57], [2.905, 9.495, 23.321], [3.524, 1.568, 17.112], [8.6, 8.41, 19.445], [0.943, 0.86, 17.966], [3.962, 2.766, 14.922], [0.564, -0.117, 15.553], [-0.012, 8.114, 19.059], [9.905, 7.057, 23.387], [2.907, 5.618, 21.864], [2.408, 8.27, 18.783], [8.236, 4.789, 18.969], [5.012, 7.436, 12.523], [9.758, 0.097, 19.776], [6.406, 5.621, 21.861], [1.139, 9.806, 19.233], [9.911, 1.804, 23.381], [1.509, 4.406, 17.936], [8.157, 8.209, 22.959], [6.494, 1.832, 17.425], [8.162, 4.213, 21.381], [1.161, 1.489, 21.562], [1.152, 9.46, 21.374], [9.166, 1.423, 16.744], [6.409, 9.501, 23.33], [2.882, 5.847, 19.757], [4.662, 9.462, 21.375], [9.912, 4.247, 23.339], [1.215, 6.333, 18.616], [2.907, 1.801, 23.388], [6.375, 0.715, 19.792], [0.012, 0.178, 12.968], [4.652, 4.211, 21.382], [4.656, 2.954, 22.963], [8.92, 2.812, 19.127], [6.407, 4.248, 23.332], [2.942, 3.501, 16.738], [7.737, 2.79, 15.904], [0.544, 3.642, 14.297], [6.419, 5.081, 19.757], [8.155, 6.738, 21.57], [9.909, 0.37, 21.854], [6.407, 1.807, 23.384], [1.157, 8.204, 22.959], [6.407, 0.372, 21.856], [2.909, 7.055, 23.39], [9.906, 9.499, 23.329], [8.158, 1.489, 21.568], [6.374, 3.868, 14.866], [3.011, 0.229, 19.746], [1.16, 2.953, 22.96], [1.157, 4.209, 21.379], [7.901, 9.57, 18.104], [6.981, 7.743, 12.73], [4.848, 9.902, 17.907], [6.532, 7.84, 16.817], [4.074, 7.702, 10.617], [9.416, 4.455, 11.548], [1.951, 4.699, 15.213], [6.24, 0.576, 11.111], [3.236, 3.622, 11.515], [9.104, 3.757, 14.633], [10.088, 5.456, 19.659], [4.963, 0.644, 15.722], [3.556, 7.267, 14.759], [0.707, 8.287, 14.022], [7.645, 5.24, 14.033], [0.671, 3.023, 19.445]]}, "run_times": ["melt and quench of 2 cells with the learned potential PET-MAD, 64 runs (160 atoms): 1,933 to 5,438 s each on 4 vCPUs (AMD EPYC, Intel Xeon).", "r²SCAN relaxation, 127 runs (160 atoms): 93 to 488 s each on 16 vCPUs (AMD EPYC, Intel Xeon).", "HSE06 single point, 4 runs (160 atoms): 426 to 916 s each on 16 vCPUs (AMD EPYC, Intel Xeon)."]}